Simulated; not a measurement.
{"film": "amorphous InGaZnO₄", "defect": "an oxygen vacancy", "method": "Plane-wave PAW DFT in VASP 6.6.1, with the potentials In_d, Ga_d_GW, Zn, O and H, at 450 eV, in a periodic amorphous cell of about 72 metal atoms, made self-consistent at the one k-point (¼, ¼, ¼). Each run begins with a rough one in PBEsol, which in a charged cell gives a BRMIX warning, as it starts from neutral atoms. Every run is a single point at a structure that r²SCAN relaxed in our DFT code, in a cell that a learned potential had quenched. A defect's structure is a minimum from a search about one site. It needn't be the lowest there, nor its charge the stable one. The cell has one defect for about 100 O, and a uniform background cancels any charge. Its O are matched to the perfect film's by the least movement, which also names any vacant site, and a distance from the defect is from the nearest of that site and its H. r²SCAN and LAK are meta-GGAs, and HSE06 is a screened hybrid. A quadrupole coupling, as NMR sees it, is C_Q = eQV_zz/h, where V_zz is the largest principal value in size of the electric field gradient at the nucleus, with the atoms at rest and no spin. η is that tensor's asymmetry, from 0 to 1, and near 1 the sign of C_Q means little. Q is 2.85783 for ²H, −25.58 for ¹⁷O, 772 for ¹¹⁵In, 107 for ⁷¹Ga and 122 for ⁶⁷Zn, in mb (Pyykkö, Mol. Phys. 116, 1328, 2018), the last good to 8%. The cores are frozen, so their polarisation is left out. The atoms described are any H, any hydroxyl's O, the nearest metal to any H on metal and, where electrons are trapped, the nearby metal or pair of metals whose spheres gain most s electrons in r²SCAN. Beside an H, those must also match the metals that hold the electrons in our DFT code. If that leaves no O or no metal, the most changed one is added, which is that within 4 Å whose 1s level the defect moves most, up or down. In, Ga and Zn count as bonded to O within 2.65, 2.35 and 2.5 Å, and to H within 2.45, 2.2 and 2.25, and H to O within 1.3.", "film's_making": "The film is modelled by 8 cubic, periodic and stoichiometric cells of 168 atoms, with no surface and no hydrogen of their own. A learned potential cooled each from a melt, at 10 K/ps from 1,900 to 700 K, at no pressure. r²SCAN relaxed the cells to zero pressure, though a cube keeps a shear stress of about 1 GPa, and aged them: it put a vacancy (neutral, and +2) or a proton at each O, or a hydride beside each metal atom, relaxed, undid that and relaxed again, and kept any form that was over 0.04 eV lower with no O–O or metal–metal bond. A wider search can still find lower ones. A sputtered or ALD film isn't made so, and its structure may differ.", "known_errors": "Against PySCF's r²SCAN with all electrons in 11 small molecules, the gradients at In, Ga and Zn were on average 10 to 12% too small with the usual potentials, and 2 to 4% with semicore ones, which free the next s and p shells. With either they were about 4% too small at O, and 3% too large at H. In four cells of amorphous InGaZnO₄, semicore potentials raised In's by 10%, Ga's by 9% and Zn's by 4%. No value here is corrected for that. In five defects' cells with the usual potentials, a cutoff of 600 eV or four k-points moved an element's in r²SCAN by under 1% on average. No larger cell was tried, and no second code has repeated a film.", "lab_check": "Against seven measured couplings of Zn, Ga and O in crystalline oxides and hydroxides, r²SCAN's median miss was 20%, which misses our bar of 15%, LAK's 20% and HSE06's 18%. r²SCAN's were 20 to 26% too small at three Ga, 43% at the one Zn, and up to 17% too large at three O. With semicore potentials, which we tried afterwards, its median miss was 18%. We found none at In or H, or in a film.", "series": "Quadrupole couplings: oxygen vacancies in amorphous InGaZnO₄", "cell": {"name": "cell 5, site 96", "atoms_with_no_defect": "In24 Ga24 Zn24 O96", "side_Å": 12.84, "film's_density_g/cm³": 5.84}, "charge": "+2", "metals_about_the_vacant_site_in_the_perfect_film": "In2Zn", "atoms_within_4_Å_of_the_defect_or_described_below,_by_their_numbers_in_this_cell,_xyz_in_Å": "the vacant site: 0.00 0.00 0.00; O 144: -1.18 -0.49 0.18; In 18: -0.75 0.01 2.10; Ga 43: -2.25 0.91 -0.31; Zn 51: -1.28 -2.27 -0.54; O 156: -1.22 1.74 -1.67; O 108: 2.55 -0.85 0.41; Ga 40: 0.00 0.92 -2.82; In 3: 2.81 0.90 -0.55; O 160: 1.09 0.80 2.72; O 157: -2.03 1.86 1.31; O 115: 1.73 1.26 -2.26; O 133: -0.55 -0.82 -3.12; O 128: 0.29 -3.09 -1.12; In 2: 2.20 -2.76 -0.36; O 111: -0.51 -1.87 3.05; O 158: 0.60 3.45 1.11; O 104: -2.83 -1.92 -1.78; Ga 46: 1.01 2.64 2.72; Zn 48: -1.33 3.63 0.87; O 110: 3.12 2.37 0.80", "nuclei": [{"nucleus": "¹⁷O of atom 133", "is": "the most changed O within 4 Å", "neighbours_(and_how_many_O_each_metal_has)": "Ga at 1.85 Å (4 O), Ga at 1.89 Å (4 O), Zn at 1.93 Å (4 O)", "from_the_defect_Å": 3.27, "in_the_perfect_film": "Ga at 1.88 Å (4 O), Zn at 1.95 Å (4 O), Ga at 1.98 Å (4 O), Zn at 2.26 Å (5 O)", "moved_from_there_Å": 0.28, "in_the_perfect_film_in_r²SCAN": {"C_Q_MHz": -3.4, "η": 0.88}, "C_Q_MHz": {"r²SCAN": 5.42, "LAK": 5.11, "HSE06": 5.62}, "η": {"r²SCAN": 0.73, "LAK": 0.76, "HSE06": 0.72}}, {"nucleus": "⁷¹Ga of atom 43", "is": "the most changed metal within 4 Å", "neighbours": "O at 1.81, 1.83, 1.89 and 1.89 Å; nearest metal In at 2.98 Å", "from_the_defect_Å": 2.45, "in_the_perfect_film": "O at 1.86, 1.86, 1.87 and 1.90 Å; nearest metal In at 2.90 Å", "moved_from_there_Å": 0.09, "in_the_perfect_film_in_r²SCAN": {"C_Q_MHz": -11.7, "η": 0.62}, "C_Q_MHz": {"r²SCAN": -22.8, "LAK": -22.9, "HSE06": -23.7}, "η": {"r²SCAN": 0.39, "LAK": 0.39, "HSE06": 0.38}}], "other_atoms_within_4_Å": {"columns": "the atom (and its neighbours), its distance from the defect in Å, C_Q in MHz in the perfect film in r²SCAN, the same here in r²SCAN, LAK and HSE06, and η here in r²SCAN", "rows": ["O 144 (InGaZn, was InGa2Zn) 1.29 -3.31 4.50 4.11 4.74 0.32", "In 18 (5 O, was 6 O) 2.23 -231 -206 -201 -217 0.24", "Zn 51 (4 O, was 5 O) 2.67 28.0 -22.8 -23.0 -23.7 0.88", "O 156 (Ga3) 2.70 5.68 5.12 4.73 5.34 0.23", "O 108 (In2Ga) 2.71 5.39 4.50 4.15 4.69 0.77", "Ga 40 (4 O) 2.96 8.8 7.2 7.2 7.5 0.74", "In 3 (4 O) 3.01 226 421 415 446 0.07", "O 160 (In2Ga) 3.04 4.39 5.87 5.47 6.11 0.25", "O 157 (In2GaZn) 3.05 -1.85 1.40 1.30 1.47 0.79", "O 115 (In2Ga) 3.11 4.97 5.81 5.37 6.09 0.37", "O 128 (In2Zn) 3.30 4.87 3.05 2.75 3.27 0.37", "In 2 (6 O, was 5 O) 3.55 -177 -156 -154 -162 0.67", "O 111 (In2Ga) 3.61 4.25 4.10 3.84 4.30 0.94", "O 158 (Ga2Zn) 3.67 5.21 5.66 5.28 5.88 0.28", "O 104 (Ga2Zn) 3.86 -5.67 -3.85 -3.56 -4.09 0.81", "Ga 46 (4 O) 3.92 -9.0 -8.9 -8.8 -9.2 0.98", "Zn 48 (4 O) 3.97 24.2 25.8 26.3 25.9 0.24", "O 110 (In2Ga) 4.00 6.13 5.24 4.90 5.48 0.16"]}, "run_times": ["r²SCAN ground state, with core levels and field gradients, in VASP, 2 runs (167 to 168 atoms): 437 to 502 s each on 16 vCPUs (AMD EPYC, Intel Xeon).", "LAK ground state, with core levels and field gradients, in VASP (167 atoms): 718 s on 16 vCPUs (Intel Xeon).", "HSE06 ground state, with core levels and field gradients, in VASP (167 atoms): 2,467 s on 16 vCPUs (AMD EPYC)."]}